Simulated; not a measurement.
{"formula": "LiMgInMo3O12", "space_group": "P-1", "property": "effective masses", "method": {"name": "r²SCAN without spin–orbit coupling or phonons, as the bare bands' conductivity masses, averaged over each edge's carriers at 300 K", "program": "The DFT code and BoltzTraP2 26.3.1"}, "notes": ["A carrier's mass is the harmonic mean over directions.", "The distance to the next band is the least at one k-point, among the states within 0.1 eV of the edge.", "A density-of-states mass gives the effective density of states at 300 K, and can lie under the conductivity mass where a band isn't parabolic.", "Values are capped at 50 mₑ. A heavier mass is only rough, and the interpolation's noise can make it far too light.", "Coordinates of k are in the reciprocal axes of the conventional cell.", "The remaining notes are on the crystal's structure and ground state.", "In a wide-gap oxide of Ti, V, Nb, Ta, Mo or W, the gap in r²SCAN is typically 0 to 15% below the measured edge of absorption, by our tests."], "caution": "Some of these results are doubtful; see the notes after them.", "values": {"electron_mass_mₑ": 5.1, "electron_masses_by_direction_mₑ": {"at 5° from a": 2.4, "at 11° from the normal to the ab plane": 8.3, "normal to the ac plane": 21}, "electron_density_of_states_mass_mₑ": 5.0, "effective_density_of_conduction_states_at_300_K_per_cm3": 2.8e+20, "conduction_bottom_at": "zone-boundary point k = (0, 0, 0.5)", "distance_to_the_next_conduction_band_eV": 0.02, "hole_mass_mₑ": 25, "hole_masses_by_direction_mₑ": {"at 3° from b": 9.2, "at 9° from a": "over 50", "at 2° from the normal to the ab plane": "over 50"}, "hole_density_of_states_mass_mₑ": 14, "effective_density_of_valence_states_at_300_K_per_cm3": 1.3e+21, "valence_top_at": "Γ", "distance_to_the_next_valence_band_eV": 0.04}, "structure": {"cell": {"a": 6.988, "b": 8.45, "c": 9.759, "alpha": 96.18, "beta": 106.52, "gamma": 101.67}, "sites": [["Li", "2i", 0.0411, 0.1075, 0.3004], ["Mg", "2i", 0.4609, 0.3058, 0.5061], ["In", "2i", 0.2459, 0.6979, 0.9045], ["Mo", "2i", 0.017, 0.2995, 0.617], ["Mo", "2i", 0.3018, 0.3973, 0.1659], ["Mo", "2i", 0.4943, 0.0072, 0.2486], ["O", "2i", 0.002, 0.1244, 0.695], ["O", "2i", 0.0582, 0.2667, 0.1469], ["O", "2i", 0.1492, 0.2804, 0.4863], ["O", "2i", 0.1506, 0.4762, 0.7565], ["O", "2i", 0.2353, 0.6873, 0.4689], ["O", "2i", 0.2492, 0.5629, 0.0814], ["O", "2i", 0.267, 0.8755, 0.7614], ["O", "2i", 0.3393, 0.9051, 0.074], ["O", "2i", 0.3623, 0.1406, 0.3163], ["O", "2i", 0.4397, 0.2971, 0.0734], ["O", "2i", 0.4448, 0.4752, 0.351], ["O", "2i", 0.4568, 0.136, 0.6398]], "relaxed_in": "r²SCAN", "starting_structure": "a calculated one from the Materials Project"}, "ground_state": {"method": "r²SCAN", "program": "dft", "energy_above_hull_meV_per_atom": 0, "magnetic_order": "none"}, "notes_on_the_results": {"notes": ["The valence band comes within 0.02 eV of its top at the zone-boundary point k = (0, 0, 0.5) too.", "Holes, whose edge lies at Γ: 9.20 mₑ at 3° from b, 110 at 9° from a and 250 at 2° from the normal to the ab plane, with a harmonic mean of 24.6. Their band comes within 0.02 eV of that edge at the zone-boundary point k = (0, 0, 0.5), where the gap counts as direct. Their density-of-states mass, with all bands and valleys, is 14.1 mₑ. At the edge's own wavevector, the next band lies 0.21 eV lower. Among the states within 0.1 eV of the edge, that vertical distance falls to about 0.04 eV."], "on_the_method": {"known_error": "We have no test on bands as narrow as its electrons' and holes', whose masses depend strongly on the functional, and whose real carriers often hop as small polarons."}}, "run_times": {"this_property": ["r²SCAN single point with band energies, 6 runs (36 atoms, 24 k-points): from 10 s (bands at 1 k-point) to 62 s (bands at 320 k-points) on 16 vCPUs (AMD EPYC), summing to 3.5 min.", "BoltzTraP2, band interpolation and Boltzmann transport (36 atoms, 13 bands, 317 irreducible k-points): 5 s on 4 vCPUs (AMD EPYC).", "Together these used 57 vCPU-minutes."]}}